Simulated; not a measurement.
{"material": "Pt on AlSb(110)", "family": "semiconductors under one contact", "design": {"semiconductor": "AlSb", "face": "(110)", "contact": "Pt"}, "name": "Pt on AlSb(110)", "semiconductor": "AlSb", "semiconductor_face": "(110)", "contact": "Pt", "contact_structure": "fcc", "contact_space_group": "Fm-3m", "spin": "none, so any magnetic order is left out", "terminating_element": null, "segregated_element": null, "method": "Periodic cells of alternating semiconductor and contact, each with two interfaces and its own orientation of the contact, which takes the strain. The learned potential PET-MAD chose each cell's endings and arrangement. Our DFT code then relaxed all but the semiconductor's middle in r²SCAN (PAW, 480 eV). A barrier joins r²SCAN's Fermi level to the bulk's HSE06 band edges through the electrostatic potential in that middle, with spin–orbit coupling in the valence edge. It and the interface energy are means of the cell's two interfaces. The interface energy is against the bulk semiconductor and the strained contact, whose strain energy is the learned potential's, at the chemical potentials given, which are in the middle of any range that is left free, and against the pure element for any added atoms. That with no reservoir has each cell at the potentials that favour it least, of those that the two crystals allow. A relaxation has settled once its forces are under 0.12 eV/Å and the next step promises under 0.03 eV, or once they are under 0.35 eV/Å and two steps have gained under 0.03 eV.", "check_against_measurements": {"summary": "The calculated electron barriers were compared with 84 published values, for cleanly laid metals and a few silicides on 16 semiconductors, and their difference between two semiconductors under one contact was 0.42 eV off (root mean square), or 0.38 eV without two partly finished cases. Diamond, SiC, GaN and ZnO were then set aside, as their barriers had been 0.6 to 1.2 eV off in separate checks of changing the contact, and on the other eleven it was 0.30 eV off, against 0.58 eV for predicting none, with barriers that were 0.16 eV too low on average, and nearly 0.4 eV on ZnS, ZnTe and CdTe. The difference between two contacts on one III–V crystal was worse than predicting none, and so was that between two nitrides or other such compounds on Si or Ge. On Ge, counting a later comparison, six of the seven contacts that were calculated under 0.35 eV measure 0.49 to 0.60. The ordered alloys, InAs, GaSb, AlSb, AlP, BP, BAs, BeTe, CdSe, the polar faces of CdS, compound contacts on any of these but Si and Ge, hole barriers, interface energies and the effect of changing the face are unchecked.", "properties": {"electron barrier": {"bar": "missed, with an error in a change of 0.42 eV, against a bar of 0.40 and 1.50 for predicting no change, once two partly finished cases are counted", "least_change_taken_as_resolved": "0.45 eV"}}, "failed": {"a barrier's change between two contacts on one III–V crystal": "an error in a change of 0.22 eV, against a bar of 0.40 and 0.17 for predicting no change", "a barrier's change between two nitrides or other such compounds on Si or Ge": "an error in a change of 0.36 eV, against a bar of 0.40 and 0.26 for predicting no change"}}, "notes": ["every interface is clean and at 0 K; the search lets the outer 3 to 4 Å of each crystal mix, which for a reactive metal can take up most or all of the contact, as that may be only 11 Å thick", "the search is short and can miss the lowest arrangement, and the barriers have no image lowering or band bending", "the k-mesh is shifted to leave out the zone's centre, so states at a band's very edge aren't sampled; a negative barrier means that the Fermi level lies in the band, and its size is rough", "VASP supplied the band edges' small steps from the k-mesh to the true extrema, and the spin–orbit shift"], "caution": "Some of these results are doubtful; see the notes after them.", "electron_barrier_eV": 1.05, "hole_barrier_eV": 0.53, "hse06_band_gap_eV": 1.57, "interface_energy_J_per_m2": -2.78, "interface_energy_with_no_reservoir_J_per_m2": -2.66, "values_are": "means over the cells", "cells_without_a_result": 0, "barrier_standard_error_eV": 0.08, "barrier_standard_error_is": "from the 0.14 eV by which such a contact's cells usually scatter", "chemical_potentials_against_the_elements_eV": {"Al": -0.27, "Sb": -0.27, "Pt": 0.0}, "cells": [{"contact_face": "(110)", "contact_strains_percent": [-3.9, -3.9], "area_angstrom2": 81.0, "formula": "Al43Pt72Sb36", "electron_barrier_eV": 0.99, "hole_barrier_eV": 0.58, "interface_energy_J_per_m2": -3.04, "depth_of_the_deepest_atom_whose_bonding_differs_from_the_bulks_angstrom": 4.4, "k_mesh": [4, 4, 1], "largest_force_eV_per_angstrom": 0.089, "relaxation_settled": true, "thickest_mixed_layer_angstrom": 5.0, "contact_atoms": 72, "contact_atoms_over_3.6_angstrom_from_the_semiconductors": 17, "structure_from_the_learned_potential": {"lattice_angstrom": [[4.37, 6.18, 0.0], [-8.74, 6.18, 0.0], [-4.874, 1.152, 38.993]], "species": ["Pt", "Pt", "Pt", "Pt", "Pt", "Pt", "Pt", "Pt", "Al", "Al", "Sb", "Pt", "Pt", "Pt", "Pt", "Al", "Pt", "Al", "Al", "Pt", "Pt", "Pt", "Al", "Pt", "Al", "Pt", "Pt", "Al", "Al", "Pt", "Pt", "Sb", "Pt", "Pt", "Pt", "Sb", "Sb", "Sb", "Al", "Al", "Sb", "Sb", "Sb", "Sb", "Al", "Sb", "Al", "Sb", "Al", "Al", "Al", "Al", "Sb", "Sb", "Sb", "Al", "Al", "Al", "Sb", "Sb", "Sb", "Al", "Al", "Al", "Sb", "Sb", "Sb", "Al", "Al", "Al", "Sb", "Sb", "Sb", "Al", "Al", "Al", "Sb", "Sb", "Sb", "Al", "Al", "Al", "Sb", "Sb", "Sb", "Al", "Sb", "Sb", "Al", "Al", "Sb", "Pt", "Al", "Pt", "Sb", "Sb", "Pt", "Pt", "Sb", "Sb", "Pt", "Pt", "Pt", "Al", "Pt", "Pt", "Pt", "Al", "Pt", "Al", "Al", "Pt", "Pt", "Pt", "Pt", "Pt", "Al", "Al", "Al", "Pt", "Pt", "Pt", "Pt", "Pt", "Pt", "Pt", "Pt", "Pt", "Pt", "Pt", "Pt", "Pt", "Pt", "Pt", "Pt", "Pt", "Pt", "Pt", "Pt", "Pt", "Pt", "Pt", "Pt", "Pt", "Pt", "Pt", "Pt", "Pt", "Pt", "Pt", "Pt"], "cartesian_positions_angstrom": [[0.783, 3.957, -17.7], [-3.718, 11.493, -17.805], [0.821, 8.578, -17.325], [-5.733, 8.553, -17.617], [-3.54, 7.088, -17.682], [-1.378, 5.499, -17.705], [-1.456, 10.09, -17.53], [2.793, 6.821, -17.486], [2.978, 4.617, -16.341], [0.552, 6.149, -16.144], [-4.098, 5.179, -16.127], [0.845, 1.378, -16.405], [-1.901, 3.868, -15.628], [-1.459, 7.751, -15.996], [-3.745, 9.364, -15.848], [-7.024, 5.374, -15.617], [0.906, 3.668, -15.027], [-5.881, 8.091, -14.934], [-1.298, 1.539, -15.158], [-0.879, 5.813, -13.906], [0.69, 8.142, -14.258], [-5.323, 5.614, -13.78], [-1.595, 9.326, -14.029], [2.318, 5.691, -13.969], [-3.084, 4.414, -13.504], [-8.058, 6.777, -13.724], [-3.72, 8.055, -13.474], [-4.375, 10.466, -13.496], [-0.24, 3.57, -12.926], [-6.548, 9.11, -12.503], [-1.855, 1.76, -12.204], [-1.707, 7.19, -11.845], [-2.581, 11.133, -11.628], [-0.048, 9.318, -11.744], [-1.814, 4.543, -11.344], [-4.914, 6.998, -11.39], [2.006, 5.429, -11.284], [0.455, 1.091, -11.149], [-2.667, 2.67, -10.042], [-6.557, 8.991, -9.89], [-4.391, 10.67, -9.733], [0.002, 4.508, -9.445], [-5.41, 4.075, -9.508], [-2.193, 7.861, -7.796], [-4.346, 6.078, -7.768], [-2.179, 1.565, -7.667], [-4.351, 12.36, -7.636], [-6.498, 7.642, -7.59], [-0.047, 6.316, -7.516], [-2.185, 9.27, -5.463], [-6.555, 9.27, -5.463], [-2.185, 3.09, -5.463], [-4.37, 4.635, -5.463], [-4.37, 10.816, -5.463], [0.0, 4.635, -5.463], [-4.37, 6.18, -3.278], [-4.37, 12.361, -3.278], [0.0, 6.18, -3.278], [-2.185, 7.725, -3.278], [-6.555, 7.725, -3.278], [2.185, 7.725, -3.278], [-2.185, 9.27, -1.092], [-6.555, 9.27, -1.092], [-2.185, 3.09, -1.092], [-4.37, 4.635, -1.092], [-4.37, 10.816, -1.092], [0.0, 4.635, -1.092], [-4.37, 6.18, 1.092], [-8.74, 6.18, 1.092], [0.0, 6.18, 1.092], [-2.185, 7.725, 1.092], [-6.555, 7.725, 1.092], [2.185, 7.725, 1.092], [-2.185, 9.27, 3.278], [-6.555, 9.27, 3.278], [-2.185, 3.09, 3.278], [-4.37, 4.635, 3.278], [-4.37, 10.816, 3.278], [0.0, 4.635, 3.278], [-4.37, 6.18, 5.463], [-8.74, 6.18, 5.463], [0.0, 6.18, 5.463], [-2.185, 7.725, 5.463], [-6.555, 7.725, 5.463], [2.185, 7.725, 5.463], [1.979, 3.134, 7.68], [-4.342, 4.479, 7.523], [-4.222, 10.798, 7.684], [-2.014, 3.147, 7.566], [-2.132, 9.04, 7.82], [-0.035, 5.015, 7.821], [-0.121, 2.687, 9.194], [2.834, 6.85, 9.103], [2.737, 4.427, 9.753], [-5.821, 7.459, 9.502], [-2.133, 7.079, 9.886], [0.504, 6.539, 9.913], [-4.237, 5.34, 10.042], [-2.952, 2.96, 10.252], [-2.316, 10.219, 10.694], [-3.699, 12.4, 9.971], [-4.6, 8.678, 11.458], [0.73, 4.296, 11.613], [0.337, 1.811, 11.782], [2.548, 6.636, 11.759], [-6.073, 6.171, 12.103], [-2.065, 8.188, 12.347], [0.038, 6.74, 12.434], [-1.744, 3.279, 12.516], [-3.819, 5.004, 12.539], [3.178, 4.41, 12.592], [-6.665, 8.612, 13.446], [-8.436, 6.081, 13.567], [0.202, 8.976, 13.685], [-1.834, 5.778, 13.76], [-4.22, 7.257, 13.779], [-1.95, 10.502, 13.96], [0.232, 4.217, 14.1], [2.471, 7.417, 14.166], [-4.087, 9.72, 14.968], [2.466, 4.977, 15.055], [-1.935, 8.136, 15.172], [0.323, 6.608, 15.173], [-1.953, 3.504, 15.295], [-4.153, 5.026, 15.325], [-6.352, 6.567, 15.321], [0.264, 1.978, 15.389], [0.293, 4.316, 16.766], [2.426, 7.324, 16.771], [-1.937, 5.856, 16.803], [0.201, 8.899, 16.817], [-4.113, 7.41, 16.728], [-1.98, 10.413, 16.774], [-6.249, 8.959, 16.807], [-4.137, 11.92, 16.756], [-1.956, 3.463, 18.258], [0.256, 6.592, 18.277], [-4.189, 5.011, 18.343], [-1.952, 8.154, 18.323], [-6.314, 6.598, 18.308], [-4.112, 9.691, 18.314], [0.25, 1.934, 18.292], [2.454, 5.055, 18.302], [0.239, 8.874, 19.858], [-1.977, 5.777, 19.692], [-1.994, 10.399, 19.955], [-4.111, 7.422, 19.798], [-4.127, 11.965, 19.837], [-6.238, 8.982, 19.854], [2.465, 7.35, 19.844], [0.255, 4.24, 19.759]]}, "structure_relaxed_in_r2scan": {"lattice_angstrom": [[4.37, 6.18, 0.0], [-8.74, 6.18, 0.0], [-4.848, 1.137, 38.961]], "species": ["Pt", "Pt", "Pt", "Pt", "Pt", "Pt", "Pt", "Pt", "Al", "Al", "Sb", "Pt", "Pt", "Pt", "Pt", "Al", "Pt", "Al", "Al", "Pt", "Pt", "Pt", "Al", "Pt", "Al", "Pt", "Pt", "Al", "Al", "Pt", "Pt", "Sb", "Pt", "Pt", "Pt", "Sb", "Sb", "Sb", "Al", "Al", "Sb", "Sb", "Sb", "Sb", "Al", "Sb", "Al", "Sb", "Al", "Al", "Al", "Al", "Sb", "Sb", "Sb", "Al", "Al", "Al", "Sb", "Sb", "Sb", "Al", "Al", "Al", "Sb", "Sb", "Sb", "Al", "Al", "Al", "Sb", "Sb", "Sb", "Al", "Al", "Al", "Sb", "Sb", "Sb", "Al", "Al", "Al", "Sb", "Sb", "Sb", "Al", "Sb", "Sb", "Al", "Al", "Sb", "Pt", "Al", "Pt", "Sb", "Sb", "Pt", "Pt", "Sb", "Sb", "Pt", "Pt", "Pt", "Al", "Pt", "Pt", "Pt", "Al", "Pt", "Al", "Al", "Pt", "Pt", "Pt", "Pt", "Pt", "Al", "Al", "Al", "Pt", "Pt", "Pt", "Pt", "Pt", "Pt", "Pt", "Pt", "Pt", "Pt", "Pt", "Pt", "Pt", "Pt", "Pt", "Pt", "Pt", "Pt", "Pt", "Pt", "Pt", "Pt", "Pt", "Pt", "Pt", "Pt", "Pt", "Pt", "Pt", "Pt", "Pt", "Pt"], "cartesian_positions_angstrom": [[0.768, 3.979, -17.702], [-3.716, 11.5, -17.776], [0.815, 8.582, -17.337], [-5.739, 8.574, -17.589], [-3.565, 7.101, -17.653], [-1.409, 5.502, -17.683], [-1.464, 10.092, -17.519], [2.79, 6.843, -17.474], [2.96, 4.626, -16.35], [0.567, 6.167, -16.174], [-4.088, 5.17, -16.143], [0.838, 1.381, -16.394], [-1.905, 3.839, -15.647], [-1.466, 7.758, -16.012], [-3.733, 9.385, -15.801], [-7.023, 5.389, -15.582], [0.872, 3.674, -15.053], [-5.873, 8.113, -14.957], [-1.308, 1.502, -15.118], [-0.924, 5.828, -13.914], [0.674, 8.132, -14.28], [-5.303, 5.619, -13.807], [-1.608, 9.308, -14.039], [2.312, 5.643, -13.95], [-3.082, 4.378, -13.522], [-8.068, 6.783, -13.71], [-3.774, 8.081, -13.414], [-4.348, 10.481, -13.492], [-0.234, 3.586, -12.939], [-6.57, 9.107, -12.538], [-1.835, 1.744, -12.258], [-1.708, 7.192, -11.806], [-2.526, 11.176, -11.602], [-0.022, 9.254, -11.746], [-1.819, 4.549, -11.374], [-4.888, 6.995, -11.322], [2.026, 5.413, -11.242], [0.45, 1.099, -11.111], [-2.617, 2.671, -10.061], [-6.513, 8.967, -9.901], [-4.35, 10.641, -9.721], [-0.006, 4.457, -9.44], [-5.354, 4.069, -9.515], [-2.206, 7.84, -7.779], [-4.351, 6.085, -7.769], [-2.183, 1.559, -7.672], [-4.353, 12.358, -7.642], [-6.501, 7.645, -7.58], [-0.053, 6.301, -7.531], [-2.185, 9.27, -5.463], [-6.555, 9.27, -5.463], [-2.185, 3.09, -5.463], [-4.37, 4.635, -5.463], [-4.37, 10.816, -5.463], [0.0, 4.635, -5.463], [-4.37, 6.18, -3.278], [-4.37, 12.361, -3.278], [0.0, 6.18, -3.278], [-2.185, 7.725, -3.278], [-6.555, 7.725, -3.278], [2.185, 7.725, -3.278], [-2.185, 9.27, -1.092], [-6.555, 9.27, -1.092], [-2.185, 3.09, -1.092], [-4.37, 4.635, -1.092], [-4.37, 10.816, -1.092], [0.0, 4.635, -1.092], [-4.37, 6.18, 1.092], [-8.74, 6.18, 1.092], [0.0, 6.18, 1.092], [-2.185, 7.725, 1.092], [-6.555, 7.725, 1.092], [2.185, 7.725, 1.092], [-2.185, 9.27, 3.278], [-6.555, 9.27, 3.278], [-2.185, 3.09, 3.278], [-4.37, 4.635, 3.278], [-4.37, 10.816, 3.278], [0.0, 4.635, 3.278], [-4.37, 6.18, 5.463], [-8.74, 6.18, 5.463], [0.0, 6.18, 5.463], [-2.185, 7.725, 5.463], [-6.555, 7.725, 5.463], [2.185, 7.725, 5.463], [1.971, 3.124, 7.717], [-4.376, 4.463, 7.523], [-4.226, 10.792, 7.68], [-2.042, 3.163, 7.573], [-2.154, 9.021, 7.845], [-0.031, 4.995, 7.794], [-0.183, 2.713, 9.211], [2.829, 6.827, 9.137], [2.773, 4.43, 9.777], [-5.736, 7.474, 9.438], [-2.115, 7.044, 9.905], [0.487, 6.49, 9.922], [-4.274, 5.336, 10.051], [-2.98, 2.931, 10.295], [-2.433, 10.2, 10.749], [-3.637, 12.465, 9.898], [-4.603, 8.661, 11.462], [0.764, 4.272, 11.597], [0.362, 1.778, 11.796], [2.561, 6.648, 11.78], [-6.113, 6.165, 12.098], [-2.054, 8.135, 12.351], [0.057, 6.697, 12.472], [-1.716, 3.298, 12.513], [-3.859, 5.012, 12.561], [3.188, 4.408, 12.603], [-6.658, 8.613, 13.452], [-8.441, 6.069, 13.603], [0.212, 8.972, 13.682], [-1.852, 5.769, 13.778], [-4.23, 7.256, 13.807], [-1.951, 10.503, 14.017], [0.25, 4.212, 14.106], [2.481, 7.428, 14.173], [-4.093, 9.709, 15.006], [2.463, 4.964, 15.08], [-1.946, 8.116, 15.169], [0.332, 6.598, 15.152], [-1.945, 3.509, 15.302], [-4.148, 5.034, 15.321], [-6.348, 6.581, 15.323], [0.259, 1.978, 15.39], [0.283, 4.321, 16.765], [2.411, 7.336, 16.775], [-1.933, 5.862, 16.822], [0.186, 8.898, 16.804], [-4.108, 7.399, 16.755], [-1.978, 10.414, 16.771], [-6.251, 8.948, 16.815], [-4.146, 11.932, 16.763], [-1.947, 3.469, 18.252], [0.268, 6.598, 18.273], [-4.183, 5.01, 18.338], [-1.941, 8.162, 18.335], [-6.312, 6.599, 18.318], [-4.112, 9.693, 18.302], [0.252, 1.937, 18.284], [2.452, 5.054, 18.288], [0.25, 8.874, 19.853], [-1.952, 5.776, 19.693], [-1.982, 10.41, 19.916], [-4.092, 7.421, 19.797], [-4.133, 11.97, 19.817], [-6.232, 8.972, 19.842], [2.469, 7.364, 19.836], [0.271, 4.242, 19.751]]}}, {"contact_face": "(111)", "contact_strains_percent": [3.0, -2.5], "area_angstrom2": 108.0, "formula": "Al58Pt92Sb56", "electron_barrier_eV": 1.08, "hole_barrier_eV": 0.49, "interface_energy_J_per_m2": -2.68, "depth_of_the_deepest_atom_whose_bonding_differs_from_the_bulks_angstrom": 4.5, "k_mesh": [4, 2, 1], "largest_force_eV_per_angstrom": 0.06, "relaxation_settled": true, "thickest_mixed_layer_angstrom": 8.2, "contact_atoms": 92, "contact_atoms_over_3.6_angstrom_from_the_semiconductors": 14, "structure_from_the_learned_potential": {"lattice_angstrom": [[4.37, 6.18, 0.0], [-13.11, 6.18, 0.0], [-2.805, 2.019, 41.735]], "species": ["Al", "Pt", "Pt", "Pt", "Al", "Pt", "Pt", "Pt", "Pt", "Pt", "Pt", "Pt", "Pt", "Pt", "Pt", "Pt", "Al", "Al", "Al", "Al", "Pt", "Al", "Pt", "Sb", "Sb", "Pt", "Pt", "Pt", "Pt", "Pt", "Pt", "Pt", "Pt", "Al", "Sb", "Sb", "Pt", "Sb", "Sb", "Al", "Pt", "Sb", "Pt", "Sb", "Pt", "Al", "Pt", "Pt", "Pt", "Sb", "Sb", "Al", "Al", "Sb", "Al", "Sb", "Sb", "Sb", "Al", "Al", "Sb", "Al", "Al", "Sb", "Al", "Al", "Al", "Al", "Sb", "Sb", "Sb", "Sb", "Al", "Al", "Al", "Al", "Sb", "Sb", "Sb", "Sb", "Al", "Al", "Al", "Al", "Sb", "Sb", "Sb", "Sb", "Al", "Al", "Al", "Al", "Sb", "Sb", "Sb", "Sb", "Al", "Al", "Al", "Al", "Sb", "Sb", "Sb", "Sb", "Al", "Al", "Al", "Al", "Sb", "Sb", "Sb", "Sb", "Sb", "Sb", "Al", "Al", "Sb", "Al", "Sb", "Al", "Pt", "Sb", "Sb", "Al", "Pt", "Al", "Sb", "Sb", "Al", "Pt", "Pt", "Pt", "Pt", "Sb", "Pt", "Al", "Sb", "Al", "Pt", "Pt", "Sb", "Pt", "Sb", "Al", "Pt", "Pt", "Pt", "Pt", "Sb", "Sb", "Al", "Pt", "Al", "Pt", "Al", "Pt", "Pt", "Al", "Al", "Pt", "Pt", "Pt", "Pt", "Pt", "Pt", "Pt", "Pt", "Pt", "Pt", "Pt", "Sb", "Sb", "Al", "Al", "Pt", "Pt", "Pt", "Pt", "Pt", "Pt", "Pt", "Pt", "Pt", "Pt", "Pt", "Pt", "Pt", "Pt", "Pt", "Pt", "Pt", "Pt", "Pt", "Pt", "Pt", "Pt", "Pt", "Pt", "Pt", "Pt", "Pt", "Pt", "Pt", "Pt", "Pt", "Pt"], "cartesian_positions_angstrom": [[-8.682, 10.956, -18.117], [-9.375, 8.445, -17.939], [-10.334, 5.762, -17.872], [2.188, 6.828, -17.815], [-3.845, 2.55, -17.516], [-0.333, 5.795, -17.633], [-4.935, 7.217, -17.616], [-7.575, 6.503, -17.73], [-2.152, 7.907, -17.603], [-5.635, 4.349, -17.69], [-3.057, 5.136, -17.622], [-4.059, 9.966, -17.609], [1.862, 4.087, -17.699], [0.538, 1.032, -17.617], [-1.145, 3.17, -17.463], [-6.817, 9.327, -17.367], [-6.976, 5.132, -15.859], [-1.919, 6.228, -15.71], [-3.86, 8.445, -15.679], [0.528, 4.196, -15.714], [-10.681, 7.58, -15.733], [-8.18, 8.003, -15.715], [0.687, 7.088, -15.433], [3.328, 6.478, -15.496], [-6.044, 11.067, -15.427], [-4.461, 6.075, -15.18], [-5.779, 2.821, -15.151], [-2.933, 3.706, -15.138], [-9.891, 10.06, -15.028], [-0.611, 2.481, -14.193], [-8.325, 4.194, -13.969], [-6.994, 6.707, -13.968], [-0.694, 5.176, -13.777], [-11.365, 8.431, -13.587], [-5.614, 4.503, -13.129], [-7.971, 10.787, -13.216], [-2.936, 1.503, -12.884], [-1.384, 7.546, -12.896], [-5.086, 8.254, -12.846], [-2.297, 3.859, -12.538], [-3.55, 6.087, -12.49], [-8.975, 6.262, -12.108], [-7.515, 8.505, -11.977], [1.231, 5.242, -11.967], [-10.023, 9.594, -11.842], [-0.719, 1.618, -11.744], [-11.622, 6.83, -11.655], [-4.651, 2.945, -11.15], [-2.044, 3.009, -10.194], [-3.732, 5.123, -10.012], [-8.571, 11.232, -9.98], [-11.269, 8.637, -9.97], [-6.648, 9.377, -9.908], [-8.671, 4.58, -9.756], [-6.425, 3.221, -9.677], [0.027, 4.409, -9.534], [-2.217, 1.682, -7.791], [-6.567, 7.782, -7.715], [-4.372, 6.258, -7.625], [-8.7, 6.171, -7.619], [-2.147, 7.741, -7.614], [0.062, 6.237, -7.581], [-0.116, 0.078, -7.564], [-10.904, 7.631, -7.558], [-6.555, 9.27, -5.463], [-6.555, 3.09, -5.463], [-10.925, 9.27, -5.463], [-2.185, 3.09, -5.463], [-8.74, 4.635, -5.463], [-4.37, 4.635, -5.463], [-8.74, 10.816, -5.463], [0.0, 4.635, -5.463], [-8.74, 6.18, -3.278], [-4.37, 6.18, -3.278], [0.0, 0.0, -3.278], [0.0, 6.18, -3.278], [-6.555, 7.725, -3.278], [-2.185, 7.725, -3.278], [-10.925, 7.725, -3.278], [-2.185, 1.545, -3.278], [-6.555, 9.27, -1.092], [-6.555, 3.09, -1.092], [-10.925, 9.27, -1.092], [-2.185, 3.09, -1.092], [-8.74, 4.635, -1.092], [-4.37, 4.635, -1.092], [-8.74, 10.816, -1.092], [0.0, 4.635, -1.092], [-8.74, 6.18, 1.092], [-4.37, 6.18, 1.092], [0.0, 0.0, 1.092], [0.0, 6.18, 1.092], [-6.555, 7.725, 1.092], [-2.185, 7.725, 1.092], [-10.925, 7.725, 1.092], [-2.185, 1.545, 1.092], [-6.555, 9.27, 3.278], [-6.555, 3.09, 3.278], [2.185, 3.09, 3.278], [-2.185, 3.09, 3.278], [-8.74, 4.635, 3.278], [-4.37, 4.635, 3.278], [-8.74, 10.816, 3.278], [0.0, 4.635, 3.278], [-8.74, 6.18, 5.463], [-4.37, 6.18, 5.463], [0.0, 0.0, 5.463], [0.0, 6.18, 5.463], [-6.555, 7.725, 5.463], [-2.185, 7.725, 5.463], [-10.925, 7.725, 5.463], [-2.185, 1.545, 5.463], [-8.841, 4.568, 7.516], [-4.343, 4.507, 7.527], [-10.676, 9.286, 7.604], [-2.271, 9.284, 7.587], [0.127, 4.606, 7.642], [-2.049, 3.029, 7.772], [-8.946, 11.308, 7.963], [-6.967, 8.677, 8.011], [-6.579, 10.805, 9.265], [-5.588, 6.425, 9.242], [-11.36, 7.398, 9.352], [-8.463, 6.256, 9.581], [-8.929, 8.717, 9.556], [0.06, 6.154, 9.805], [-2.168, 1.612, 10.108], [-2.62, 8.634, 10.201], [-8.447, 11.345, 10.932], [-6.045, 4.72, 11.254], [-1.706, 6.458, 11.395], [0.11, 1.38, 11.452], [-4.468, 7.205, 11.441], [-6.354, 9.109, 11.494], [-9.149, 5.074, 11.57], [-3.588, 4.832, 11.725], [-0.084, 4.226, 11.811], [-10.148, 7.391, 11.895], [-8.839, 9.439, 12.406], [-2.31, 2.779, 12.569], [-0.632, 8.611, 12.585], [-11.583, 5.695, 13.191], [-7.381, 5.281, 13.515], [-0.664, 0.752, 13.741], [-2.294, 5.393, 13.871], [-5.125, 9.694, 14.002], [0.51, 5.506, 14.007], [-9.181, 7.293, 14.231], [2.531, 3.885, 14.326], [-4.087, 7.288, 14.443], [-7.576, 9.401, 14.574], [-6.243, 3.174, 14.826], [-0.81, 3.539, 14.833], [-11.81, 7.854, 15.078], [-3.711, 3.716, 15.04], [-2.561, 1.506, 15.142], [-6.64, 7.204, 15.206], [-10.397, 5.463, 15.465], [-1.099, 6.948, 15.52], [-8.588, 11.516, 15.654], [-4.842, 5.426, 16.564], [-2.16, 4.929, 16.717], [-5.172, 9.91, 16.949], [-3.13, 7.677, 16.945], [0.52, 5.763, 16.917], [-8.838, 6.602, 16.99], [-10.554, 9.866, 16.967], [-7.809, 9.167, 17.07], [-0.232, 2.906, 17.065], [-4.612, 2.517, 17.041], [-7.021, 4.217, 17.208], [2.991, 6.672, 17.302], [-11.226, 7.432, 17.459], [-5.787, 7.536, 17.528], [2.012, 5.363, 19.345], [1.258, 2.738, 19.376], [-12.655, 6.179, 19.215], [0.074, 7.256, 19.32], [-0.779, 4.581, 19.21], [-1.594, 1.971, 19.422], [-2.674, 6.448, 19.349], [-3.466, 3.861, 19.189], [-4.552, 8.42, 19.475], [-5.385, 5.734, 19.365], [-6.195, 2.98, 19.377], [-6.486, 10.366, 19.384], [-7.35, 7.672, 19.407], [-8.151, 4.948, 19.472], [-9.147, 9.687, 19.386], [-9.982, 6.879, 19.475], [0.409, 5.738, 21.563], [-0.399, 3.099, 21.648], [3.233, 6.536, 21.659], [-1.56, 7.584, 21.67], [-2.37, 4.904, 21.784], [-3.204, 2.255, 21.653], [-4.225, 6.852, 21.796], [-5.053, 4.2, 21.698], [-6.106, 8.796, 21.805], [-6.923, 6.102, 21.721], [-3.336, 9.611, 21.872], [-7.991, 10.767, 21.77], [-8.817, 8.046, 21.77], [-9.692, 5.305, 21.772], [2.462, 3.871, 21.646], [-11.557, 7.314, 21.667]]}, "structure_relaxed_in_r2scan": {"lattice_angstrom": [[4.37, 6.18, 0.0], [-13.11, 6.18, 0.0], [-2.774, 2.026, 41.632]], "species": ["Al", "Pt", "Pt", "Pt", "Al", "Pt", "Pt", "Pt", "Pt", "Pt", "Pt", "Pt", "Pt", "Pt", "Pt", "Pt", "Al", "Al", "Al", "Al", "Pt", "Al", "Pt", "Sb", "Sb", "Pt", "Pt", "Pt", "Pt", "Pt", "Pt", "Pt", "Pt", "Al", "Sb", "Sb", "Pt", "Sb", "Sb", "Al", "Pt", "Sb", "Pt", "Sb", "Pt", "Al", "Pt", "Pt", "Pt", "Sb", "Sb", "Al", "Al", "Sb", "Al", "Sb", "Sb", "Sb", "Al", "Al", "Sb", "Al", "Al", "Sb", "Al", "Al", "Al", "Al", "Sb", "Sb", "Sb", "Sb", "Al", "Al", "Al", "Al", "Sb", "Sb", "Sb", "Sb", "Al", "Al", "Al", "Al", "Sb", "Sb", "Sb", "Sb", "Al", "Al", "Al", "Al", "Sb", "Sb", "Sb", "Sb", "Al", "Al", "Al", "Al", "Sb", "Sb", "Sb", "Sb", "Al", "Al", "Al", "Al", "Sb", "Sb", "Sb", "Sb", "Sb", "Sb", "Al", "Al", "Sb", "Al", "Sb", "Al", "Pt", "Sb", "Sb", "Al", "Pt", "Al", "Sb", "Sb", "Al", "Pt", "Pt", "Pt", "Pt", "Sb", "Pt", "Al", "Sb", "Al", "Pt", "Pt", "Sb", "Pt", "Sb", "Al", "Pt", "Pt", "Pt", "Pt", "Sb", "Sb", "Al", "Pt", "Al", "Pt", "Al", "Pt", "Pt", "Al", "Al", "Pt", "Pt", "Pt", "Pt", "Pt", "Pt", "Pt", "Pt", "Pt", "Pt", "Pt", "Sb", "Sb", "Al", "Al", "Pt", "Pt", "Pt", "Pt", "Pt", "Pt", "Pt", "Pt", "Pt", "Pt", "Pt", "Pt", "Pt", "Pt", "Pt", "Pt", "Pt", "Pt", "Pt", "Pt", "Pt", "Pt", "Pt", "Pt", "Pt", "Pt", "Pt", "Pt", "Pt", "Pt", "Pt", "Pt"], "cartesian_positions_angstrom": [[-8.742, 10.944, -17.973], [-9.499, 8.392, -17.706], [-10.382, 5.73, -17.711], [2.2, 6.742, -17.9], [-3.811, 2.546, -17.781], [-0.362, 5.77, -17.665], [-5.0, 7.126, -17.492], [-7.637, 6.433, -17.587], [-2.218, 7.823, -17.509], [-5.692, 4.262, -17.584], [-3.088, 5.09, -17.566], [-4.128, 9.857, -17.419], [1.71, 4.052, -17.784], [0.537, 1.074, -17.529], [-1.215, 3.144, -17.791], [-6.89, 9.221, -17.286], [-6.989, 5.057, -15.735], [-1.779, 6.109, -15.652], [-3.977, 8.141, -15.502], [0.281, 3.762, -15.877], [-10.802, 7.522, -15.438], [-8.231, 7.826, -15.535], [0.645, 7.368, -15.652], [3.227, 6.538, -15.502], [-6.04, 10.884, -15.369], [-4.453, 5.633, -15.161], [-5.965, 2.549, -14.982], [-2.392, 3.618, -15.127], [-9.824, 10.091, -15.404], [-0.126, 2.224, -13.958], [-8.343, 4.071, -13.881], [-6.826, 6.614, -13.819], [-0.419, 5.026, -13.773], [-10.873, 8.882, -13.343], [-5.798, 4.222, -12.983], [-8.171, 10.73, -13.404], [-2.791, 1.656, -13.099], [-1.623, 7.161, -12.772], [-5.24, 8.332, -12.556], [-2.336, 4.014, -12.541], [-3.959, 5.976, -12.383], [-9.085, 6.152, -12.142], [-7.789, 8.486, -12.014], [1.224, 5.574, -11.846], [-9.902, 10.146, -11.428], [-0.865, 1.633, -11.57], [-11.806, 6.852, -11.917], [-4.686, 2.574, -11.209], [-2.128, 3.084, -10.156], [-4.004, 4.968, -9.921], [-8.209, 11.46, -9.85], [-11.183, 8.534, -10.192], [-6.62, 9.329, -10.017], [-8.652, 4.574, -9.765], [-6.325, 3.314, -9.659], [0.045, 4.35, -9.581], [-2.199, 1.692, -7.786], [-6.578, 7.811, -7.743], [-4.385, 6.28, -7.596], [-8.704, 6.178, -7.627], [-2.134, 7.741, -7.64], [0.082, 6.222, -7.604], [-0.039, 0.175, -7.495], [-10.853, 7.734, -7.629], [-6.555, 9.27, -5.463], [-6.555, 3.09, -5.463], [-10.925, 9.27, -5.463], [-2.185, 3.09, -5.463], [-8.74, 4.635, -5.463], [-4.37, 4.635, -5.463], [-8.74, 10.816, -5.463], [0.0, 4.635, -5.463], [-8.74, 6.18, -3.278], [-4.37, 6.18, -3.278], [0.0, 0.0, -3.278], [0.0, 6.18, -3.278], [-6.555, 7.725, -3.278], [-2.185, 7.725, -3.278], [-10.925, 7.725, -3.278], [-2.185, 1.545, -3.278], [-6.555, 9.27, -1.092], [-6.555, 3.09, -1.092], [-10.925, 9.27, -1.092], [-2.185, 3.09, -1.092], [-8.74, 4.635, -1.092], [-4.37, 4.635, -1.092], [-8.74, 10.816, -1.092], [0.0, 4.635, -1.092], [-8.74, 6.18, 1.092], [-4.37, 6.18, 1.092], [0.0, 0.0, 1.092], [0.0, 6.18, 1.092], [-6.555, 7.725, 1.092], [-2.185, 7.725, 1.092], [-10.925, 7.725, 1.092], [-2.185, 1.545, 1.092], [-6.555, 9.27, 3.278], [-6.555, 3.09, 3.278], [2.185, 3.09, 3.278], [-2.185, 3.09, 3.278], [-8.74, 4.635, 3.278], [-4.37, 4.635, 3.278], [-8.74, 10.816, 3.278], [0.0, 4.635, 3.278], [-8.74, 6.18, 5.463], [-4.37, 6.18, 5.463], [0.0, 0.0, 5.463], [0.0, 6.18, 5.463], [-6.555, 7.725, 5.463], [-2.185, 7.725, 5.463], [-10.925, 7.725, 5.463], [-2.185, 1.545, 5.463], [-8.912, 4.551, 7.512], [-4.37, 4.534, 7.552], [-10.677, 9.282, 7.62], [-2.305, 9.304, 7.581], [0.101, 4.607, 7.632], [-2.071, 3.029, 7.781], [-9.054, 11.36, 7.952], [-6.896, 8.693, 7.991], [-6.726, 10.826, 9.285], [-5.542, 6.525, 9.253], [-11.303, 7.416, 9.399], [-8.388, 6.216, 9.572], [-8.874, 8.684, 9.562], [0.028, 6.162, 9.795], [-2.141, 1.562, 10.103], [-2.652, 8.666, 10.197], [-8.525, 11.317, 10.964], [-6.001, 4.739, 11.239], [-1.721, 6.512, 11.4], [0.115, 1.337, 11.518], [-4.5, 7.242, 11.534], [-6.409, 9.143, 11.559], [-9.15, 5.042, 11.551], [-3.554, 4.863, 11.69], [-0.108, 4.264, 11.839], [-10.179, 7.334, 11.929], [-8.907, 9.407, 12.438], [-2.325, 2.805, 12.546], [-0.64, 8.684, 12.575], [-11.558, 5.589, 13.209], [-7.395, 5.22, 13.501], [-0.678, 0.674, 13.766], [-2.27, 5.409, 13.872], [-5.202, 9.694, 14.081], [0.512, 5.395, 14.091], [-9.203, 7.215, 14.23], [2.484, 3.771, 14.395], [-4.079, 7.309, 14.427], [-7.638, 9.315, 14.625], [-6.158, 3.199, 14.842], [-0.883, 3.458, 14.867], [-11.835, 7.742, 15.085], [-3.67, 3.723, 15.024], [-2.608, 1.481, 15.062], [-6.676, 7.142, 15.21], [-10.458, 5.449, 15.525], [-1.133, 6.92, 15.568], [-8.636, 11.429, 15.644], [-4.734, 5.504, 16.479], [-2.109, 4.896, 16.746], [-5.146, 10.051, 17.111], [-3.124, 7.826, 16.93], [0.602, 5.797, 16.925], [-8.89, 6.681, 16.999], [-10.513, 9.885, 17.055], [-7.752, 9.167, 17.145], [-0.09, 2.966, 17.082], [-4.497, 2.488, 17.008], [-6.966, 4.369, 17.139], [3.063, 6.744, 17.271], [-11.241, 7.454, 17.508], [-5.729, 7.614, 17.478], [2.109, 5.384, 19.377], [1.321, 2.746, 19.46], [-12.626, 6.184, 19.289], [0.162, 7.267, 19.301], [-0.692, 4.599, 19.224], [-1.484, 1.96, 19.442], [-2.617, 6.445, 19.213], [-3.397, 3.829, 19.141], [-4.488, 8.441, 19.45], [-5.325, 5.749, 19.219], [-6.143, 2.984, 19.234], [-6.471, 10.36, 19.48], [-7.296, 7.664, 19.419], [-8.098, 4.966, 19.449], [-9.106, 9.674, 19.482], [-9.959, 6.872, 19.517], [0.474, 5.716, 21.589], [-0.345, 3.065, 21.684], [3.225, 6.502, 21.727], [-1.546, 7.566, 21.5], [-2.305, 4.881, 21.576], [-3.139, 2.232, 21.625], [-4.217, 6.821, 21.628], [-5.048, 4.13, 21.469], [-6.103, 8.757, 21.802], [-6.909, 6.067, 21.678], [-3.342, 9.576, 21.812], [-8.0, 10.735, 21.832], [-8.812, 8.003, 21.784], [-9.689, 5.274, 21.801], [2.456, 3.834, 21.749], [-11.553, 7.255, 21.742]]}}, {"contact_face": "(111)", "contact_strains_percent": [4.6, 2.5], "area_angstrom2": 108.0, "formula": "Al58Pt104Sb52", "electron_barrier_eV": 1.06, "hole_barrier_eV": 0.51, "interface_energy_J_per_m2": -2.6, "rough_electron_barriers_at_the_semiconductors_upper_and_lower_faces_from_the_field_in_its_middle_eV": [1.13, 1.0], "depth_of_the_deepest_atom_whose_bonding_differs_from_the_bulks_angstrom": 4.5, "k_mesh": [4, 2, 1], "largest_force_eV_per_angstrom": 0.064, "relaxation_settled": true, "thickest_mixed_layer_angstrom": 7.9, "contact_atoms": 104, "contact_atoms_over_3.6_angstrom_from_the_semiconductors": 29, "structure_from_the_learned_potential": {"lattice_angstrom": [[4.37, 6.18, 0.0], [-13.11, 6.18, 0.0], [3.978, -2.018, 42.348]], "species": ["Al", "Al", "Al", "Al", "Sb", "Pt", "Pt", "Pt", "Pt", "Pt", "Pt", "Pt", "Pt", "Pt", "Pt", "Pt", "Pt", "Al", "Sb", "Pt", "Al", "Pt", "Al", "Pt", "Pt", "Pt", "Sb", "Sb", "Pt", "Sb", "Al", "Pt", "Pt", "Pt", "Al", "Al", "Sb", "Pt", "Pt", "Pt", "Sb", "Pt", "Sb", "Pt", "Al", "Pt", "Sb", "Sb", "Al", "Al", "Sb", "Sb", "Pt", "Sb", "Al", "Sb", "Al", "Sb", "Al", "Sb", "Al", "Al", "Al", "Al", "Al", "Sb", "Sb", "Sb", "Sb", "Al", "Al", "Al", "Al", "Sb", "Sb", "Sb", "Sb", "Al", "Al", "Al", "Al", "Sb", "Sb", "Sb", "Sb", "Al", "Al", "Al", "Al", "Sb", "Sb", "Sb", "Sb", "Al", "Al", "Al", "Al", "Sb", "Sb", "Sb", "Sb", "Al", "Al", "Al", "Al", "Sb", "Sb", "Sb", "Sb", "Sb", "Al", "Al", "Al", "Sb", "Sb", "Sb", "Al", "Al", "Sb", "Sb", "Sb", "Al", "Al", "Pt", "Al", "Pt", "Sb", "Pt", "Sb", "Sb", "Sb", "Pt", "Pt", "Pt", "Pt", "Al", "Al", "Pt", "Pt", "Pt", "Sb", "Pt", "Pt", "Pt", "Pt", "Pt", "Pt", "Al", "Al", "Al", "Al", "Al", "Al", "Pt", "Pt", "Pt", "Pt", "Pt", "Pt", "Pt", "Pt", "Pt", "Pt", "Pt", "Pt", "Pt", "Pt", "Pt", "Al", "Pt", "Pt", "Pt", "Pt", "Pt", "Pt", "Pt", "Pt", "Pt", "Pt", "Pt", "Pt", "Pt", "Pt", "Pt", "Pt", "Pt", "Pt", "Pt", "Pt", "Pt", "Pt", "Pt", "Pt", "Pt", "Pt", "Pt", "Pt", "Pt", "Pt", "Pt", "Pt", "Pt", "Pt", "Pt", "Pt", "Pt", "Pt", "Pt", "Pt", "Pt", "Pt", "Pt", "Pt", "Pt"], "cartesian_positions_angstrom": [[-6.691, 8.165, -17.279], [-1.881, 5.618, -17.308], [-9.487, 6.112, -17.282], [-9.899, 10.01, -17.283], [-4.754, 2.658, -17.293], [-1.222, 3.082, -17.184], [-4.376, 7.016, -17.175], [-6.784, 5.557, -17.152], [-11.623, 8.135, -17.176], [3.231, 6.32, -17.115], [-7.353, 10.729, -16.94], [-4.558, 9.831, -16.956], [0.91, 4.826, -16.841], [-8.947, 8.161, -15.989], [-2.926, 1.596, -15.63], [-2.82, 4.233, -15.315], [-6.581, 3.434, -15.465], [-5.004, 5.595, -15.265], [-12.334, 6.578, -15.3], [-2.473, 6.917, -15.197], [-0.479, 3.362, -14.878], [-9.939, 5.566, -14.764], [1.563, 5.632, -14.559], [2.057, 3.258, -14.695], [-4.95, 8.132, -14.603], [-7.287, 6.382, -14.524], [-7.165, 9.487, -14.51], [-0.506, 8.132, -13.872], [-1.046, 1.167, -13.647], [-8.067, 4.049, -13.438], [-2.022, 5.337, -13.248], [-4.483, 4.45, -13.155], [-9.635, 7.748, -13.06], [0.364, 4.302, -12.72], [1.059, 1.879, -12.402], [-10.135, 10.192, -12.4], [-6.137, 7.246, -12.279], [-7.693, 9.52, -11.909], [-3.559, 6.647, -11.739], [-0.629, 6.667, -11.631], [-2.43, 1.188, -11.442], [4.236, 5.978, -11.453], [-10.55, 5.595, -11.782], [-6.514, 4.512, -11.33], [-2.08, 8.357, -10.586], [1.886, 3.011, -10.339], [-0.15, 4.651, -9.932], [-4.344, 4.892, -9.932], [-6.494, 9.058, -9.837], [-2.313, 3.148, -9.671], [-8.59, 4.589, -9.721], [-8.933, 10.419, -9.504], [-4.275, 8.106, -9.377], [-10.977, 7.846, -7.884], [0.022, 6.134, -7.662], [-2.058, 7.816, -7.693], [-8.704, 12.389, -7.624], [-2.194, 1.51, -7.589], [-4.285, 6.248, -7.573], [-6.575, 7.643, -7.547], [-8.843, 6.224, -7.607], [-6.555, 9.27, -5.463], [-6.555, 3.09, -5.463], [-10.925, 9.27, -5.463], [-2.185, 3.09, -5.463], [-8.74, 4.635, -5.463], [-4.37, 4.635, -5.463], [-8.74, 10.816, -5.463], [0.0, 4.635, -5.463], [-8.74, 6.18, -3.278], [-4.37, 6.18, -3.278], [0.0, 0.0, -3.278], [0.0, 6.18, -3.278], [-6.555, 7.725, -3.278], [-2.185, 7.725, -3.278], [-10.925, 7.725, -3.278], [-2.185, 1.545, -3.278], [-6.555, 9.27, -1.092], [-6.555, 3.09, -1.092], [-10.925, 9.27, -1.092], [-2.185, 3.09, -1.092], [-8.74, 4.635, -1.092], [-4.37, 4.635, -1.092], [-8.74, 10.816, -1.092], [0.0, 4.635, -1.092], [-8.74, 6.18, 1.092], [-4.37, 6.18, 1.092], [0.0, 0.0, 1.092], [0.0, 6.18, 1.092], [-6.555, 7.725, 1.092], [-2.185, 7.725, 1.092], [-10.925, 7.725, 1.092], [-2.185, 1.545, 1.092], [-6.555, 9.27, 3.278], [-6.555, 3.09, 3.278], [2.185, 3.09, 3.278], [-2.185, 3.09, 3.278], [-8.74, 4.635, 3.278], [-4.37, 4.635, 3.278], [-8.74, 10.816, 3.278], [0.0, 4.635, 3.278], [-8.74, 6.18, 5.463], [-4.37, 6.18, 5.463], [0.0, 0.0, 5.463], [0.0, 6.18, 5.463], [-6.555, 7.725, 5.463], [-2.185, 7.725, 5.463], [-10.925, 7.725, 5.463], [-2.185, 1.545, 5.463], [-8.832, 4.556, 7.568], [-2.214, 3.218, 7.572], [-6.623, 3.147, 7.556], [-10.846, 9.327, 7.602], [-8.614, 10.764, 7.62], [0.061, 4.635, 7.646], [-4.444, 4.666, 7.665], [-6.546, 9.015, 7.9], [-8.386, 6.073, 9.692], [-10.564, 7.642, 9.718], [-2.545, 7.612, 9.553], [-1.824, 1.737, 9.767], [-12.988, 6.123, 9.803], [-0.327, 6.069, 9.854], [-6.683, 7.868, 10.07], [-4.994, 6.105, 9.889], [-6.996, 5.573, 11.61], [-2.011, 4.537, 11.36], [1.149, 6.836, 11.655], [-7.09, 10.115, 11.586], [1.367, 4.096, 11.779], [-0.856, 8.55, 11.682], [-4.483, 4.856, 12.043], [-9.626, 5.879, 12.074], [-9.469, 8.761, 12.17], [-9.341, 11.725, 12.163], [-11.776, 7.195, 12.165], [-5.48, 7.432, 12.385], [-0.854, 2.32, 12.303], [-2.706, 6.814, 12.717], [-7.088, 8.754, 13.879], [-8.279, 4.447, 13.884], [-3.106, 2.225, 14.09], [1.225, 5.409, 14.088], [-11.569, 5.598, 14.082], [1.453, 2.497, 14.126], [-6.092, 5.933, 14.269], [-5.907, 2.963, 14.123], [-0.869, 0.761, 14.396], [-9.215, 7.325, 14.3], [-9.332, 10.198, 14.366], [-0.879, 3.662, 14.446], [-3.768, 4.846, 14.478], [-0.988, 6.696, 14.462], [-4.344, 8.164, 14.491], [-1.97, 5.033, 16.205], [-9.644, 5.59, 16.058], [-7.378, 7.337, 16.281], [2.944, 5.419, 16.342], [-9.955, 8.672, 16.299], [-12.219, 7.007, 16.357], [-1.636, 2.145, 16.43], [-7.618, 10.211, 16.328], [-4.316, 3.316, 16.422], [-2.279, 7.824, 16.444], [-7.08, 4.423, 16.401], [0.64, 3.846, 16.444], [0.411, 6.691, 16.487], [-4.585, 6.215, 16.496], [-5.277, 9.037, 16.592], [-8.277, 8.758, 18.546], [-8.479, 11.684, 18.591], [-5.707, 7.541, 18.62], [-5.94, 10.46, 18.543], [-10.534, 7.088, 18.563], [-3.001, 6.33, 18.662], [-3.416, 9.165, 18.582], [-7.986, 5.875, 18.527], [-0.345, 5.136, 18.636], [-0.667, 7.981, 18.674], [-5.393, 4.653, 18.624], [2.317, 3.879, 18.666], [2.078, 6.771, 18.698], [-2.733, 3.494, 18.63], [0.024, 2.232, 18.596], [-6.584, 8.971, 20.781], [-11.22, 5.674, 20.859], [-4.036, 7.663, 20.871], [-8.65, 4.396, 20.772], [-8.885, 7.259, 20.738], [-1.356, 6.44, 20.826], [-6.065, 3.131, 20.83], [-6.318, 5.962, 20.886], [1.332, 5.249, 20.852], [-3.359, 1.906, 20.819], [-3.752, 4.821, 20.856], [-9.14, 10.202, 20.816], [-0.681, 0.722, 20.873], [-1.038, 3.563, 20.742], [1.622, 2.361, 20.827], [-4.931, 9.041, 23.036], [-9.488, 5.799, 23.022], [-2.338, 7.702, 23.06], [-7.015, 4.397, 23.112], [-7.246, 7.509, 22.928], [0.395, 6.59, 23.071], [-4.406, 3.205, 23.01], [-4.73, 6.097, 23.347], [2.883, 5.256, 23.165], [-1.732, 2.12, 23.075], [-2.038, 4.918, 22.963], [-7.574, 10.416, 23.076], [-12.157, 7.06, 23.094], [0.583, 3.68, 23.039], [-9.772, 8.725, 23.016]]}, "structure_relaxed_in_r2scan": {"lattice_angstrom": [[4.37, 6.18, 0.0], [-13.11, 6.18, 0.0], [3.962, -2.036, 42.322]], "species": ["Al", "Al", "Al", "Al", "Sb", "Pt", "Pt", "Pt", "Pt", "Pt", "Pt", "Pt", "Pt", "Pt", "Pt", "Pt", "Pt", "Al", "Sb", "Pt", "Al", "Pt", "Al", "Pt", "Pt", "Pt", "Sb", "Sb", "Pt", "Sb", "Al", "Pt", "Pt", "Pt", "Al", "Al", "Sb", "Pt", "Pt", "Pt", "Sb", "Pt", "Sb", "Pt", "Al", "Pt", "Sb", "Sb", "Al", "Al", "Sb", "Sb", "Pt", "Sb", "Al", "Sb", "Al", "Sb", "Al", "Sb", "Al", "Al", "Al", "Al", "Al", "Sb", "Sb", "Sb", "Sb", "Al", "Al", "Al", "Al", "Sb", "Sb", "Sb", "Sb", "Al", "Al", "Al", "Al", "Sb", "Sb", "Sb", "Sb", "Al", "Al", "Al", "Al", "Sb", "Sb", "Sb", "Sb", "Al", "Al", "Al", "Al", "Sb", "Sb", "Sb", "Sb", "Al", "Al", "Al", "Al", "Sb", "Sb", "Sb", "Sb", "Sb", "Al", "Al", "Al", "Sb", "Sb", "Sb", "Al", "Al", "Sb", "Sb", "Sb", "Al", "Al", "Pt", "Al", "Pt", "Sb", "Pt", "Sb", "Sb", "Sb", "Pt", "Pt", "Pt", "Pt", "Al", "Al", "Pt", "Pt", "Pt", "Sb", "Pt", "Pt", "Pt", "Pt", "Pt", "Pt", "Al", "Al", "Al", "Al", "Al", "Al", "Pt", "Pt", "Pt", "Pt", "Pt", "Pt", "Pt", "Pt", "Pt", "Pt", "Pt", "Pt", "Pt", "Pt", "Pt", "Al", "Pt", "Pt", "Pt", "Pt", "Pt", "Pt", "Pt", "Pt", "Pt", "Pt", "Pt", "Pt", "Pt", "Pt", "Pt", "Pt", "Pt", "Pt", "Pt", "Pt", "Pt", "Pt", "Pt", "Pt", "Pt", "Pt", "Pt", "Pt", "Pt", "Pt", "Pt", "Pt", "Pt", "Pt", "Pt", "Pt", "Pt", "Pt", "Pt", "Pt", "Pt", "Pt", "Pt", "Pt", "Pt"], "cartesian_positions_angstrom": [[-6.67, 8.172, -17.28], [-1.845, 5.644, -17.264], [-9.461, 6.094, -17.228], [-9.927, 10.087, -17.3], [-4.734, 2.692, -17.279], [-1.192, 3.124, -17.184], [-4.377, 6.97, -17.162], [-6.795, 5.568, -17.125], [-11.627, 8.202, -17.172], [3.246, 6.381, -17.161], [-7.353, 10.768, -16.948], [-4.577, 9.8, -16.945], [0.906, 4.936, -16.794], [-8.936, 8.225, -16.083], [-2.928, 1.545, -15.646], [-2.816, 4.19, -15.303], [-6.549, 3.431, -15.47], [-5.025, 5.602, -15.194], [-12.35, 6.628, -15.317], [-2.522, 6.887, -15.146], [-0.407, 3.436, -14.902], [-10.01, 5.558, -14.717], [1.634, 5.632, -14.467], [2.119, 3.277, -14.695], [-4.976, 8.168, -14.602], [-7.335, 6.436, -14.523], [-7.218, 9.472, -14.511], [-0.518, 8.084, -13.913], [-1.028, 1.255, -13.641], [-8.054, 4.08, -13.473], [-2.031, 5.269, -13.22], [-4.464, 4.377, -13.118], [-9.625, 7.727, -13.034], [0.346, 4.259, -12.698], [1.084, 1.877, -12.387], [-10.138, 10.172, -12.373], [-6.135, 7.242, -12.265], [-7.697, 9.47, -11.904], [-3.569, 6.617, -11.731], [-0.642, 6.662, -11.637], [-2.449, 1.167, -11.46], [4.217, 5.997, -11.446], [-10.594, 5.589, -11.811], [-6.551, 4.483, -11.346], [-2.085, 8.345, -10.606], [1.9, 3.002, -10.297], [-0.15, 4.623, -9.935], [-4.372, 4.846, -9.967], [-6.468, 9.066, -9.834], [-2.309, 3.127, -9.701], [-8.636, 4.614, -9.738], [-8.933, 10.436, -9.519], [-4.245, 8.091, -9.362], [-10.986, 7.847, -7.87], [0.028, 6.12, -7.678], [-2.051, 7.817, -7.696], [-8.704, 12.399, -7.621], [-2.198, 1.517, -7.593], [-4.286, 6.245, -7.59], [-6.575, 7.649, -7.551], [-8.845, 6.227, -7.61], [-6.555, 9.27, -5.463], [-6.555, 3.09, -5.463], [-10.925, 9.27, -5.463], [-2.185, 3.09, -5.463], [-8.74, 4.635, -5.463], [-4.37, 4.635, -5.463], [-8.74, 10.816, -5.463], [0.0, 4.635, -5.463], [-8.74, 6.18, -3.278], [-4.37, 6.18, -3.278], [0.0, 0.0, -3.278], [0.0, 6.18, -3.278], [-6.555, 7.725, -3.278], [-2.185, 7.725, -3.278], [-10.925, 7.725, -3.278], [-2.185, 1.545, -3.278], [-6.555, 9.27, -1.092], [-6.555, 3.09, -1.092], [-10.925, 9.27, -1.092], [-2.185, 3.09, -1.092], [-8.74, 4.635, -1.092], [-4.37, 4.635, -1.092], [-8.74, 10.816, -1.092], [0.0, 4.635, -1.092], [-8.74, 6.18, 1.092], [-4.37, 6.18, 1.092], [0.0, 0.0, 1.092], [0.0, 6.18, 1.092], [-6.555, 7.725, 1.092], [-2.185, 7.725, 1.092], [-10.925, 7.725, 1.092], [-2.185, 1.545, 1.092], [-6.555, 9.27, 3.278], [-6.555, 3.09, 3.278], [2.185, 3.09, 3.278], [-2.185, 3.09, 3.278], [-8.74, 4.635, 3.278], [-4.37, 4.635, 3.278], [-8.74, 10.816, 3.278], [0.0, 4.635, 3.278], [-8.74, 6.18, 5.463], [-4.37, 6.18, 5.463], [0.0, 0.0, 5.463], [0.0, 6.18, 5.463], [-6.555, 7.725, 5.463], [-2.185, 7.725, 5.463], [-10.925, 7.725, 5.463], [-2.185, 1.545, 5.463], [-8.826, 4.575, 7.59], [-2.235, 3.235, 7.556], [-6.623, 3.155, 7.545], [-10.858, 9.336, 7.611], [-8.634, 10.791, 7.646], [0.045, 4.654, 7.639], [-4.464, 4.69, 7.665], [-6.551, 9.034, 7.878], [-8.395, 6.109, 9.72], [-10.587, 7.645, 9.704], [-2.58, 7.635, 9.564], [-1.812, 1.776, 9.757], [-12.974, 6.163, 9.84], [-0.363, 6.094, 9.846], [-6.694, 7.897, 10.019], [-5.014, 6.138, 9.878], [-6.987, 5.543, 11.593], [-1.987, 4.526, 11.366], [1.147, 6.846, 11.625], [-7.094, 10.101, 11.631], [1.381, 4.076, 11.752], [-0.859, 8.574, 11.705], [-4.447, 4.886, 12.011], [-9.592, 5.835, 12.109], [-9.478, 8.734, 12.142], [-9.368, 11.77, 12.195], [-11.718, 7.164, 12.249], [-5.527, 7.395, 12.377], [-0.829, 2.321, 12.326], [-2.686, 6.845, 12.686], [-7.098, 8.683, 13.901], [-8.251, 4.394, 13.917], [-3.092, 2.188, 14.114], [1.25, 5.445, 14.064], [-11.546, 5.498, 14.092], [1.496, 2.564, 14.132], [-6.102, 5.932, 14.299], [-5.857, 2.973, 14.177], [-0.84, 0.755, 14.421], [-9.25, 7.317, 14.302], [-9.32, 10.182, 14.363], [-0.888, 3.657, 14.461], [-3.784, 4.81, 14.476], [-1.009, 6.666, 14.463], [-4.354, 8.11, 14.472], [-1.974, 5.031, 16.217], [-9.62, 5.54, 16.045], [-7.376, 7.345, 16.322], [2.94, 5.402, 16.36], [-9.959, 8.653, 16.321], [-12.223, 6.994, 16.326], [-1.646, 2.144, 16.437], [-7.625, 10.197, 16.354], [-4.306, 3.314, 16.448], [-2.301, 7.809, 16.446], [-7.037, 4.427, 16.433], [0.636, 3.831, 16.433], [0.405, 6.677, 16.475], [-4.579, 6.21, 16.518], [-5.249, 9.0, 16.617], [-8.287, 8.764, 18.546], [-8.478, 11.691, 18.597], [-5.716, 7.532, 18.646], [-5.931, 10.485, 18.522], [-10.546, 7.103, 18.546], [-2.982, 6.294, 18.669], [-3.434, 9.14, 18.589], [-7.977, 5.867, 18.542], [-0.347, 5.12, 18.622], [-0.678, 7.972, 18.668], [-5.39, 4.639, 18.633], [2.293, 3.874, 18.659], [2.068, 6.752, 18.683], [-2.723, 3.481, 18.629], [-0.0, 2.217, 18.598], [-6.587, 9.013, 20.752], [-11.195, 5.697, 20.826], [-4.019, 7.638, 20.873], [-8.642, 4.411, 20.769], [-8.88, 7.302, 20.739], [-1.333, 6.43, 20.828], [-6.081, 3.11, 20.835], [-6.306, 5.95, 20.879], [1.325, 5.238, 20.854], [-3.367, 1.895, 20.816], [-3.746, 4.782, 20.852], [-9.146, 10.215, 20.804], [-0.688, 0.695, 20.87], [-1.026, 3.556, 20.76], [1.613, 2.347, 20.81], [-4.902, 9.055, 23.001], [-9.472, 5.828, 22.982], [-2.333, 7.692, 23.062], [-6.982, 4.417, 23.135], [-7.218, 7.512, 22.9], [0.391, 6.55, 23.075], [-4.41, 3.189, 23.014], [-4.708, 6.102, 23.286], [2.895, 5.264, 23.162], [-1.736, 2.104, 23.053], [-2.041, 4.904, 22.957], [-7.542, 10.417, 23.027], [-12.164, 7.045, 23.089], [0.615, 3.658, 23.038], [-9.758, 8.737, 22.995]]}}], "notes_on_the_results": {"notes": ["in all of its cells the two crystals have mixed, so the interface isn't abrupt: the barrier there is that of the mixed layer found, and not of the contact's own crystal and face, and the interface energy includes the heat of that reaction, as far as this thin cell and short search let it go", "the search could add or remove atoms at the chemical potentials given, as if from a reservoir, and the interface energy includes what that gained; had the two crystals been their only source, with pure elements left over, the same cells would give −2.66 J/m², or less if those elements reacted in turn"]}, "run_times": ["structure search with the learned potential PET-MAD, 8 runs (151 to 215 atoms): 664 to 1,777 s each on 16 vCPUs (AMD EPYC, Intel Xeon).", "r²SCAN relaxation in our DFT code (151 atoms): 221 s on 16 vCPUs (AMD EPYC).", "r²SCAN single point in our DFT code (151 atoms): 311 s on 60 vCPUs (AMD EPYC).", "r²SCAN relaxation in our DFT code, 2 runs (206 to 214 atoms): 319 to 335 s each on 60 vCPUs (AMD EPYC).", "r²SCAN single point in our DFT code, 2 runs (206 to 214 atoms): 267 to 271 s each on 60 vCPUs (Intel Xeon)."]}